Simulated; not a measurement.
{"series": "A film of a wurtzite-type crystal (0001), 8 cation planes thick, at the polar bulk's lattice, between Al-ended NiAl(001) electrodes", "what_changes": "the film", "about": "These values are gathered from the members' own records, and the series may have further members that aren't given here. A pair of members is compared in the methods that have both. The methods disagree on it if two put it in opposite orders, each by more than any stated margin, and it's otherwise too close to tell if one is within that margin. Signs are counted likewise. A percentage is null where the mean size is within the margin. Agreement between methods doesn't show that they're right.", "quantities": [{"quantity": "the electron barrier at the top electrode, with the polarisation pointing towards it, with HSE06's band edges, in eV", "methods_and_checks": ["Each is a shorted, periodic stack at 0 K, relaxed in r²SCAN+rVV10 in VASP from one domain, with interfaces that the learned potential PET-MAD proposed. The other methods are single points on that structure. The electrodes are strained onto the film, by amounts and in cells that can differ between members. An alloy is one ordered arrangement. A stack with an electrode of pure Fe, Co or Ni has collinear spin, and any other has no spin, even if it's magnetic. A barrier is the distance from the Fermi level to the film's band edge, extrapolated to its outermost cations along the straight line of the electrostatic potential at its middle's atoms, whose slope is the field. In a polar (001) fluorite that line is fitted with a tail from each face, which falls to 31% a plane, so its field is the one that the middle would have without the faces' distortions. The values with HSE06's edges are r²SCAN+rVV10's, moved by HSE06's shift of the edge in the film's bulk, so for one bulk their changes are r²SCAN+rVV10's own. These ideal interfaces miss our marks against measured ones, which are rough, oxidised and full of defects. Our 52 barriers with HSE06's edges are a mean of 0.6 eV (28%) off, counting three that we couldn't calculate as wholly wrong, and their changes between electrodes 0.47 eV (94%), with 71% of signs right. In GaN the Fermi level always came out too near the valence band, by up to 1.2 eV. In our own tests, HSE06 in the whole stack differed from its edges alone by a mean of 0.15 eV, and by up to 0.7 (25%). An electrode twice as thick moved two stacks' barriers by up to 0.07 eV (3%), and Quantum ESPRESSO matched VASP's PBEsol barriers to a mean of 0.01 eV (under 1%). Faces of nearly the same energy can have very different barriers, and the search can miss a lower one. Between HfO₂, Hf₀.₅Zr₀.₅O₂ and ZrO₂ on one electrode, beyond the usual shift between those films, 30% of the barriers differed by over 0.25 eV (14% of their mean), and the worst by 2.5 eV, which can reverse the change on switching. So such a difference may come from the face that was found, and not from the film or electrode."], "members": [{"member": "AlN", "note": "Its cell has 58 Å², with an electrode strained by up to 6%. It has doubts on the k-mesh.", "HSE06's edges on r²SCAN+rVV10's line-up": 2.9}, {"member": "Ga₀.₆₇Sc₀.₃₃N", "note": "Its cell has 85 Å², with an electrode strained by up to 4%.", "HSE06's edges on r²SCAN+rVV10's line-up": 2.24}, {"member": "Zn₀.₆₇Mg₀.₃₃O", "note": "Its cell has 82 Å², with an electrode strained by up to 2%. The film is reconstructed at the face that the polarisation points towards, which can move a barrier by several tenths of an eV. It has doubts on the k-mesh. ", "HSE06's edges on r²SCAN+rVV10's line-up": 0.24}]}, {"quantity": "the electron barrier at the top electrode, with the polarisation pointing towards it, in eV", "methods_and_checks": ["Each is a shorted, periodic stack at 0 K, relaxed in r²SCAN+rVV10 in VASP from one domain, with interfaces that the learned potential PET-MAD proposed. The other methods are single points on that structure. The electrodes are strained onto the film, by amounts and in cells that can differ between members. An alloy is one ordered arrangement. A stack with an electrode of pure Fe, Co or Ni has collinear spin, and any other has no spin, even if it's magnetic. A barrier is the distance from the Fermi level to the film's band edge, extrapolated to its outermost cations along the straight line of the electrostatic potential at its middle's atoms, whose slope is the field. In a polar (001) fluorite that line is fitted with a tail from each face, which falls to 31% a plane, so its field is the one that the middle would have without the faces' distortions. These ideal interfaces miss our marks against measured ones, which are rough, oxidised and full of defects. Our 52 barriers with HSE06's edges are a mean of 0.6 eV (28%) off, counting three that we couldn't calculate as wholly wrong, and their changes between electrodes 0.47 eV (94%), with 71% of signs right. In GaN the Fermi level always came out too near the valence band, by up to 1.2 eV. In our own tests, HSE06 in the whole stack differed from its edges alone by a mean of 0.15 eV, and by up to 0.7 (25%). An electrode twice as thick moved two stacks' barriers by up to 0.07 eV (3%), and Quantum ESPRESSO matched VASP's PBEsol barriers to a mean of 0.01 eV (under 1%). Faces of nearly the same energy can have very different barriers, and the search can miss a lower one. Between HfO₂, Hf₀.₅Zr₀.₅O₂ and ZrO₂ on one electrode, beyond the usual shift between those films, 30% of the barriers differed by over 0.25 eV (14% of their mean), and the worst by 2.5 eV, which can reverse the change on switching. So such a difference may come from the face that was found, and not from the film or electrode."], "members": [{"member": "AlN", "note": "Its cell has 58 Å², with an electrode strained by up to 6%. It has doubts on the k-mesh.", "r²SCAN+rVV10": 2.81, "PBEsol": 2.31, "LDA": 2.38, "RPBE": 2.42}, {"member": "Ga₀.₆₇Sc₀.₃₃N", "note": "Its cell has 85 Å², with an electrode strained by up to 4%.", "r²SCAN+rVV10": 1.91, "PBEsol": 1.59, "LDA": 1.61, "RPBE": 1.71}, {"member": "Zn₀.₆₇Mg₀.₃₃O", "note": "Its cell has 82 Å², with an electrode strained by up to 2%. The film is reconstructed at the face that the polarisation points towards, which can move a barrier by several tenths of an eV. It has doubts on the k-mesh. ", "r²SCAN+rVV10": -0.15, "PBEsol": -0.31, "LDA": -0.31, "RPBE": -0.22}], "agreement": {"margin": 0.05, "all methods": {"on_each_member's_sign": {"agree": 3, "disagree": 0}, "on_each_pair's_order": {"agree": 3, "disagree": 0}}, "PBEsol against r²SCAN+rVV10": {"on_each_member's_sign": {"agree": 3, "disagree": 0}, "on_each_pair's_order": {"agree": 3, "disagree": 0}, "mean_difference": -0.327, "mean_absolute_difference_as_percent_of_the_mean_size": 20.1, "mean_absolute_difference_in_changes_between_members_as_percent_of_their_mean_size": 11.5}, "LDA against r²SCAN+rVV10": {"on_each_member's_sign": {"agree": 3, "disagree": 0}, "on_each_pair's_order": {"agree": 3, "disagree": 0}, "mean_difference": -0.297, "mean_absolute_difference_as_percent_of_the_mean_size": 18.3, "mean_absolute_difference_in_changes_between_members_as_percent_of_their_mean_size": 9.1}, "RPBE against r²SCAN+rVV10": {"on_each_member's_sign": {"agree": 3, "disagree": 0}, "on_each_pair's_order": {"agree": 3, "disagree": 0}, "mean_difference": -0.22, "mean_absolute_difference_as_percent_of_the_mean_size": 13.6, "mean_absolute_difference_in_changes_between_members_as_percent_of_their_mean_size": 10.8}}}, {"quantity": "the electron barrier at the top electrode, with the polarisation pointing away from it, with HSE06's band edges, in eV", "methods_and_checks": ["Each is a shorted, periodic stack at 0 K, relaxed in r²SCAN+rVV10 in VASP from one domain, with interfaces that the learned potential PET-MAD proposed. The other methods are single points on that structure. The electrodes are strained onto the film, by amounts and in cells that can differ between members. An alloy is one ordered arrangement. A stack with an electrode of pure Fe, Co or Ni has collinear spin, and any other has no spin, even if it's magnetic. A barrier is the distance from the Fermi level to the film's band edge, extrapolated to its outermost cations along the straight line of the electrostatic potential at its middle's atoms, whose slope is the field. In a polar (001) fluorite that line is fitted with a tail from each face, which falls to 31% a plane, so its field is the one that the middle would have without the faces' distortions. The values with HSE06's edges are r²SCAN+rVV10's, moved by HSE06's shift of the edge in the film's bulk, so for one bulk their changes are r²SCAN+rVV10's own. These ideal interfaces miss our marks against measured ones, which are rough, oxidised and full of defects. Our 52 barriers with HSE06's edges are a mean of 0.6 eV (28%) off, counting three that we couldn't calculate as wholly wrong, and their changes between electrodes 0.47 eV (94%), with 71% of signs right. In GaN the Fermi level always came out too near the valence band, by up to 1.2 eV. In our own tests, HSE06 in the whole stack differed from its edges alone by a mean of 0.15 eV, and by up to 0.7 (25%). An electrode twice as thick moved two stacks' barriers by up to 0.07 eV (3%), and Quantum ESPRESSO matched VASP's PBEsol barriers to a mean of 0.01 eV (under 1%). Faces of nearly the same energy can have very different barriers, and the search can miss a lower one. Between HfO₂, Hf₀.₅Zr₀.₅O₂ and ZrO₂ on one electrode, beyond the usual shift between those films, 30% of the barriers differed by over 0.25 eV (14% of their mean), and the worst by 2.5 eV, which can reverse the change on switching. So such a difference may come from the face that was found, and not from the film or electrode."], "members": [{"member": "AlN", "note": "Its cell has 58 Å², with an electrode strained by up to 6%. It has doubts on the k-mesh.", "HSE06's edges on r²SCAN+rVV10's line-up": 1.95}, {"member": "Ga₀.₆₇Sc₀.₃₃N", "note": "Its cell has 85 Å², with an electrode strained by up to 4%.", "HSE06's edges on r²SCAN+rVV10's line-up": 1.19}, {"member": "Zn₀.₆₇Mg₀.₃₃O", "note": "Its cell has 82 Å², with an electrode strained by up to 2%. The film is reconstructed at the face that the polarisation points towards, which can move a barrier by several tenths of an eV. It has doubts on the k-mesh. ", "HSE06's edges on r²SCAN+rVV10's line-up": -0.2}]}, {"quantity": "the electron barrier at the top electrode, with the polarisation pointing away from it, in eV", "methods_and_checks": ["Each is a shorted, periodic stack at 0 K, relaxed in r²SCAN+rVV10 in VASP from one domain, with interfaces that the learned potential PET-MAD proposed. The other methods are single points on that structure. The electrodes are strained onto the film, by amounts and in cells that can differ between members. An alloy is one ordered arrangement. A stack with an electrode of pure Fe, Co or Ni has collinear spin, and any other has no spin, even if it's magnetic. A barrier is the distance from the Fermi level to the film's band edge, extrapolated to its outermost cations along the straight line of the electrostatic potential at its middle's atoms, whose slope is the field. In a polar (001) fluorite that line is fitted with a tail from each face, which falls to 31% a plane, so its field is the one that the middle would have without the faces' distortions. These ideal interfaces miss our marks against measured ones, which are rough, oxidised and full of defects. Our 52 barriers with HSE06's edges are a mean of 0.6 eV (28%) off, counting three that we couldn't calculate as wholly wrong, and their changes between electrodes 0.47 eV (94%), with 71% of signs right. In GaN the Fermi level always came out too near the valence band, by up to 1.2 eV. In our own tests, HSE06 in the whole stack differed from its edges alone by a mean of 0.15 eV, and by up to 0.7 (25%). An electrode twice as thick moved two stacks' barriers by up to 0.07 eV (3%), and Quantum ESPRESSO matched VASP's PBEsol barriers to a mean of 0.01 eV (under 1%). Faces of nearly the same energy can have very different barriers, and the search can miss a lower one. Between HfO₂, Hf₀.₅Zr₀.₅O₂ and ZrO₂ on one electrode, beyond the usual shift between those films, 30% of the barriers differed by over 0.25 eV (14% of their mean), and the worst by 2.5 eV, which can reverse the change on switching. So such a difference may come from the face that was found, and not from the film or electrode."], "members": [{"member": "AlN", "note": "Its cell has 58 Å², with an electrode strained by up to 6%. It has doubts on the k-mesh.", "r²SCAN+rVV10": 1.86, "PBEsol": 1.45, "LDA": 1.53, "RPBE": 1.54}, {"member": "Ga₀.₆₇Sc₀.₃₃N", "note": "Its cell has 85 Å², with an electrode strained by up to 4%.", "r²SCAN+rVV10": 0.86, "PBEsol": 0.66, "LDA": 0.68, "RPBE": 0.77}, {"member": "Zn₀.₆₇Mg₀.₃₃O", "note": "Its cell has 82 Å², with an electrode strained by up to 2%. The film is reconstructed at the face that the polarisation points towards, which can move a barrier by several tenths of an eV. It has doubts on the k-mesh. ", "r²SCAN+rVV10": -0.59, "PBEsol": -0.61, "LDA": -0.61, "RPBE": -0.57}], "agreement": {"margin": 0.05, "all methods": {"on_each_member's_sign": {"agree": 3, "disagree": 0}, "on_each_pair's_order": {"agree": 3, "disagree": 0}}, "PBEsol against r²SCAN+rVV10": {"on_each_member's_sign": {"agree": 3, "disagree": 0}, "on_each_pair's_order": {"agree": 3, "disagree": 0}, "mean_difference": -0.21, "mean_absolute_difference_as_percent_of_the_mean_size": 19.0, "mean_absolute_difference_in_changes_between_members_as_percent_of_their_mean_size": 15.9}, "LDA against r²SCAN+rVV10": {"on_each_member's_sign": {"agree": 3, "disagree": 0}, "on_each_pair's_order": {"agree": 3, "disagree": 0}, "mean_difference": -0.177, "mean_absolute_difference_as_percent_of_the_mean_size": 16.0, "mean_absolute_difference_in_changes_between_members_as_percent_of_their_mean_size": 12.7}, "RPBE against r²SCAN+rVV10": {"on_each_member's_sign": {"agree": 3, "disagree": 0}, "on_each_pair's_order": {"agree": 3, "disagree": 0}, "mean_difference": -0.13, "mean_absolute_difference_as_percent_of_the_mean_size": 13.0, "mean_absolute_difference_in_changes_between_members_as_percent_of_their_mean_size": 13.9}}}, {"quantity": "the upward polarisation in the film's middle, as a share of the bulk's at the same strain, after relaxing from the upward state", "methods_and_checks": ["Each is a shorted, periodic stack at 0 K, relaxed in r²SCAN+rVV10 in VASP from one domain, with interfaces that the learned potential PET-MAD proposed. The other methods are single points on that structure. The electrodes are strained onto the film, by amounts and in cells that can differ between members. An alloy is one ordered arrangement. A stack with an electrode of pure Fe, Co or Ni has collinear spin, and any other has no spin, even if it's magnetic. The barriers' changes on switching also miss our mark. Eight are a mean of 0.7 eV (130%) from measured ones, which is worse than guessing no change. SrRuO₃'s screening length on BaTiO₃ is 2.1 and 3.4 times two measured ones. An electrode twice as thick moved two stacks' changes by 0.05 eV (14 and 10%). Faces of nearly the same energy can have very different barriers, and the search can miss a lower one. Between HfO₂, Hf₀.₅Zr₀.₅O₂ and ZrO₂ on one electrode, beyond the usual shift between those films, 30% of the barriers differed by over 0.25 eV (14% of their mean), and the worst by 2.5 eV, which can reverse the change on switching. So such a difference may come from the face that was found, and not from the film or electrode."], "members": [{"member": "AlN", "note": "Its cell has 58 Å², with an electrode strained by up to 6%. It has doubts on the k-mesh.", "r²SCAN+rVV10": 1.02}, {"member": "Ga₀.₆₇Sc₀.₃₃N", "note": "Its cell has 85 Å², with an electrode strained by up to 4%.", "r²SCAN+rVV10": 1.04}, {"member": "Zn₀.₆₇Mg₀.₃₃O", "note": "Its cell has 82 Å², with an electrode strained by up to 2%. The film is reconstructed at the face that the polarisation points towards, which can move a barrier by several tenths of an eV. It has doubts on the k-mesh. ", "r²SCAN+rVV10": 1.01}]}, {"quantity": "the top electrode's electron barrier with the polarisation pointing away from it, less that with it pointing towards it, in eV", "methods_and_checks": ["Each is a shorted, periodic stack at 0 K, relaxed in r²SCAN+rVV10 in VASP from one domain, with interfaces that the learned potential PET-MAD proposed. The other methods are single points on that structure. The electrodes are strained onto the film, by amounts and in cells that can differ between members. An alloy is one ordered arrangement. A stack with an electrode of pure Fe, Co or Ni has collinear spin, and any other has no spin, even if it's magnetic. A barrier is the distance from the Fermi level to the film's band edge, extrapolated to its outermost cations along the straight line of the electrostatic potential at its middle's atoms, whose slope is the field. In a polar (001) fluorite that line is fitted with a tail from each face, which falls to 31% a plane, so its field is the one that the middle would have without the faces' distortions. A cubic electrode on a perovskite starts from one registry in both polarities, and otherwise each polarity has its own lowest interfaces. A change in their bonding can outweigh the imperfect screening, and reverse the sign. The barriers' changes on switching also miss our mark. Eight are a mean of 0.7 eV (130%) from measured ones, which is worse than guessing no change. SrRuO₃'s screening length on BaTiO₃ is 2.1 and 3.4 times two measured ones. An electrode twice as thick moved two stacks' changes by 0.05 eV (14 and 10%). Faces of nearly the same energy can have very different barriers, and the search can miss a lower one. Between HfO₂, Hf₀.₅Zr₀.₅O₂ and ZrO₂ on one electrode, beyond the usual shift between those films, 30% of the barriers differed by over 0.25 eV (14% of their mean), and the worst by 2.5 eV, which can reverse the change on switching. So such a difference may come from the face that was found, and not from the film or electrode."]}, {"quantity": "the top electrode's effective screening length, in Å", "methods_and_checks": ["Each is a shorted, periodic stack at 0 K, relaxed in r²SCAN+rVV10 in VASP from one domain, with interfaces that the learned potential PET-MAD proposed. The other methods are single points on that structure. The electrodes are strained onto the film, by amounts and in cells that can differ between members. An alloy is one ordered arrangement. A stack with an electrode of pure Fe, Co or Ni has collinear spin, and any other has no spin, even if it's magnetic. A barrier is the distance from the Fermi level to the film's band edge, extrapolated to its outermost cations along the straight line of the electrostatic potential at its middle's atoms, whose slope is the field. In a polar (001) fluorite that line is fitted with a tail from each face, which falls to 31% a plane, so its field is the one that the middle would have without the faces' distortions. The effective screening length is ε₀ times the barrier's change on switching, over the displacement field's. A cubic electrode on a perovskite starts from one registry in both polarities, and otherwise each polarity has its own lowest interfaces. A change in their bonding can outweigh the imperfect screening, and reverse the sign. The barriers' changes on switching also miss our mark. Eight are a mean of 0.7 eV (130%) from measured ones, which is worse than guessing no change. SrRuO₃'s screening length on BaTiO₃ is 2.1 and 3.4 times two measured ones. An electrode twice as thick moved two stacks' changes by 0.05 eV (14 and 10%). Faces of nearly the same energy can have very different barriers, and the search can miss a lower one. Between HfO₂, Hf₀.₅Zr₀.₅O₂ and ZrO₂ on one electrode, beyond the usual shift between those films, 30% of the barriers differed by over 0.25 eV (14% of their mean), and the worst by 2.5 eV, which can reverse the change on switching. So such a difference may come from the face that was found, and not from the film or electrode."]}, {"quantity": "the field along the polarisation, in MV/cm", "methods_and_checks": ["Each is a shorted, periodic stack at 0 K, relaxed in r²SCAN+rVV10 in VASP from one domain, with interfaces that the learned potential PET-MAD proposed. The other methods are single points on that structure. The electrodes are strained onto the film, by amounts and in cells that can differ between members. An alloy is one ordered arrangement. A stack with an electrode of pure Fe, Co or Ni has collinear spin, and any other has no spin, even if it's magnetic. A barrier is the distance from the Fermi level to the film's band edge, extrapolated to its outermost cations along the straight line of the electrostatic potential at its middle's atoms, whose slope is the field. In a polar (001) fluorite that line is fitted with a tail from each face, which falls to 31% a plane, so its field is the one that the middle would have without the faces' distortions. A cubic electrode on a perovskite starts from one registry in both polarities, and otherwise each polarity has its own lowest interfaces. A change in their bonding can outweigh the imperfect screening, and reverse the sign. The barriers' changes on switching also miss our mark. Eight are a mean of 0.7 eV (130%) from measured ones, which is worse than guessing no change. SrRuO₃'s screening length on BaTiO₃ is 2.1 and 3.4 times two measured ones. An electrode twice as thick moved two stacks' changes by 0.05 eV (14 and 10%). Faces of nearly the same energy can have very different barriers, and the search can miss a lower one. Between HfO₂, Hf₀.₅Zr₀.₅O₂ and ZrO₂ on one electrode, beyond the usual shift between those films, 30% of the barriers differed by over 0.25 eV (14% of their mean), and the worst by 2.5 eV, which can reverse the change on switching. So such a difference may come from the face that was found, and not from the film or electrode."]}]}